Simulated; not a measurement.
{"formula": "CdSe", "space_group": "Fm-3m", "property": "Bader charges", "method": {"name": "r²SCAN, with Bader's analysis of the density", "program": "our DFT code", "known_error": "In our tests on over 100 crystals, our DFT code's and VASP's mean charges of an element differed by 0.01 e in the median, and by about 0.3 e at most, in perchlorates, where our DFT code's match a calculation with all the electrons."}, "notes": ["A Bader charge is not an oxidation state: in a salt it's usually smaller, and in an alloy it also counts how the atoms share the space.", "Our own script averages the atoms' charges, and gives any maximum of the density on a bond between two like atoms of a non-metal or metalloid to those atoms.", "Electrons between the atoms, as in an electride, count as an atom's unless the density has a maximum there.", "The remaining notes are on the crystal's structure and ground state.", "A real form can lie above another if it is made at high pressure or temperature. DFT can also misrank two forms, as r²SCAN puts rutile above anatase, and hcp Co above bcc."], "caution": "The crystal's structure or ground state is in some doubt; see the notes after the results.", "structure": {"cell": {"a": 5.686}, "sites": [["Cd", "4a", 0, 0, 0], ["Se", "4b", 0.5, 0.5, 0.5]], "relaxed_in": "r²SCAN", "starting_structure": "a calculated one from the Materials Project"}, "values": {"mean_charges_e": {"Cd": 0.92, "Se": -0.92}, "mean_basin_volumes_Å3": {"Cd": 17.8, "Se": 28.2}}, "ground_state": {"method": "r²SCAN", "program": "our DFT code", "energy_above_hull_meV_per_atom": 104, "magnetic_order": "none"}, "notes_on_the_results": {"notes": ["The remaining notes are on the crystal's structure and ground state.", "The crystal lies 104 meV per atom above another structure of this formula, a measured one (COD 9016056) in space group P6_3mc.", "The ground state's bands, in r²SCAN, touch or overlap only slightly, and that functional can close a real gap."]}, "run_times": {"this_property": ["Our DFT code, r²SCAN single point with Bader charges (2 atoms, 17×17×17 k-mesh): 3 s on 4 vCPUs (AMD EPYC)."]}}